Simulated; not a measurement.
{"material": "amorphous In₅₁Ga₃₉Zn₁₀ oxide", "family": "amorphous oxide semiconductors", "design": {"base": "In", "second": "Zn", "second_percent": 10, "third": "Ga", "third_percent": 39, "fourth": null, "fourth_percent": 0}, "nominal_atomic_percent": {"Ga": 15.92, "In": 20.82, "O": 59.18, "Zn": 4.08}, "method": "One cell of this glass, which learned potentials quenched from the melt and DFT then relaxed. One cell's values scatter about the glass's. Springs kept the hot anions from pairing. So fast a quench leaves more disorder than a real glass has, and the composition may really crystallise or unmix. VASP then calculated the cells in r²SCAN+rVV10 at one k-point, without spin. A cell counts as relaxed if no force is over 0.15 eV/Å. A learned potential proposes how the ions follow a strain or a field, and directions in which it slides are pinned. That can leave one cell's modulus a fifth too high. The moduli are Voigt's averages, an upper bound. Neighbours are counted within 1.32 times the cation's usual distance to its three nearest anions, and their means are over the cations. The mean bond length averages each kind of bond's median. The formation energy is from the elements' crystals and molecules, whose runs had their own cutoff and k-meshes, with no correction. The electrons' responses are plain r²SCAN's. ε∞ is from our DFT code, by perturbation theory on a 3×3×3 mesh, with the cells as VASP had relaxed them. The ions' part of κ is VASP's, with Born charges from a finite field at one k-point. The spectrum is VASP's, of independent electrons on a 3×3×3 mesh, with the empty bands raised by HSE06's shift. Tauc's line is fitted where α is 30,000 to 200,000 per cm, and no gap is given where it ends well below the cells' lowest transitions. The index is at 633 nm, from our DFT code's ε∞, with that spectrum's dispersion.", "check_against_measurements": {"summary": "Against measurements on dense films and bulk glasses of oxides and oxynitrides, this method's mean error, and its root-mean-square error in a change, were: density 1% low and 5% (45 cases); Young's modulus 18% low and 21% (29 cases); index 1% high and 3% (34 cases); dielectric constant κ 3% low and 37% (76 cases); Tauc gap 13% low and 23% (31 cases, and 1 with no value). Over amorphous materials of all sorts, they were 1% high and 2% for 50 bond lengths, and 1% high and 13% for 53 coordination numbers. No formation energy or thermal conductivity was compared. Those cases had ε∞ from VASP's finite field at one k-point, so the index and κ with our DFT code's ε∞ haven't been compared with measurements.", "properties": {"density": {"bar": "met", "least_change_taken_as_resolved": "12%"}, "Young's modulus": {"bar": "missed, with an error in a change of 21% (23% among films), against a bar of 11% and 64% for predicting no change", "least_change_taken_as_resolved": "26%"}, "refractive index": {"bar": "missed, with an error in a change of 4.1% among films, against a bar of 3.5% and 19% for predicting no change", "least_change_taken_as_resolved": "7%"}, "dielectric constant κ": {"bar": "missed, with an error in a change of 37% (45% among films), against a bar of 15% and 90% for predicting no change", "least_change_taken_as_resolved": "57%"}, "mean bond length": {"bar": "missed, with an error in a change of 2.7% among films, against a bar of 2% and 22% for predicting no change", "least_change_taken_as_resolved": "4%"}, "mean coordination number": {"bar": "missed, with an error in a change of 13% (15% among films), against a bar of 10% and 69% for predicting no change", "least_change_taken_as_resolved": "17%"}}}, "atoms_in_the_cell": {"Ga": 16, "In": 20, "O": 58, "Zn": 4}, "density_g_per_cm3": 6.269, "youngs_modulus_gpa": 122.747, "mean_coordination": 5.1, "mean_bond_length_angstrom": 2.052, "formation_energy_ev_per_atom": -1.852, "static_dielectric_constant": 14.0, "refractive_index": 2.109, "bulk_modulus_gpa": 119.806, "shear_modulus_gpa": 46.172, "electronic_dielectric_constant": 4.22, "hse06_gap_between_levels_at_gamma_ev": 2.18, "failures": [], "structure_from_the_learned_potential": {"cubic_cell_side_angstrom": 10.706, "positions_angstrom": {"Ga": [[3.207, 3.09, 0.248], [1.143, 0.921, 1.94], [6.48, 7.044, 9.354], [3.183, 9.856, 6.802], [8.795, 10.567, 2.228], [4.489, 4.347, 8.692], [0.183, 5.432, 3.671], [1.625, 5.315, 9.111], [0.631, 8.508, 9.751], [3.281, 9.767, 0.731], [6.972, 4.415, 6.962], [8.431, 9.279, 9.981], [2.591, 4.499, 6.01], [3.665, 6.882, 3.693], [0.268, 3.793, 1.042], [8.03, 4.033, 9.968]], "In": [[2.295, 0.997, 9.116], [8.051, 6.726, 4.398], [7.043, 10.182, 4.54], [8.849, 6.553, 1.186], [3.028, 6.362, 0.889], [1.13, 7.456, 6.025], [4.575, 1.818, 6.346], [5.07, 7.075, 6.497], [9.726, 1.242, 10.185], [10.334, 9.903, 7.029], [8.2, 3.011, 4.109], [9.427, 6.478, 7.764], [1.296, 1.166, 5.451], [5.834, 1.666, 1.664], [5.523, 10.102, 9.376], [10.393, 3.098, 7.526], [0.74, 8.661, 3.033], [7.941, 1.255, 7.152], [6.027, 8.469, 1.996], [5.925, 4.798, 1.407]], "O": [[9.758, 8.076, 0.082], [8.102, 7.796, 8.61], [8.465, 10.03, 6.189], [5.539, 3.318, 7.449], [3.145, 8.106, 6.445], [6.335, 0.953, 5.829], [0.329, 8.004, 7.904], [1.756, 4.325, 0.012], [0.177, 5.054, 8.071], [4.193, 8.145, 0.82], [4.316, 5.591, 2.523], [1.556, 3.007, 6.43], [2.426, 10.056, 2.35], [5.672, 5.791, 8.124], [1.178, 4.345, 2.574], [10.1, 1.288, 6.456], [8.623, 2.484, 8.911], [1.648, 6.894, 10.089], [4.7, 0.236, 0.313], [9.498, 4.678, 0.372], [4.127, 2.955, 1.825], [2.242, 1.456, 0.551], [4.14, 0.273, 7.95], [1.513, 1.742, 3.53], [8.154, 4.918, 8.278], [3.643, 2.7, 9.227], [10.051, 10.056, 9.196], [6.766, 3.123, 0.371], [9.596, 7.027, 5.787], [3.764, 3.311, 4.982], [1.599, 10.676, 7.303], [0.761, 9.299, 5.058], [10.382, 2.081, 1.306], [8.233, 3.172, 6.208], [6.648, 8.159, 5.509], [7.104, 6.541, 2.455], [5.483, 8.346, 8.238], [9.173, 4.768, 3.808], [0.586, 2.148, 9.155], [5.649, 10.695, 2.895], [7.388, 10.499, 8.632], [4.67, 8.378, 3.682], [3.388, 0.315, 5.319], [7.918, 9.072, 2.946], [4.316, 4.951, 10.522], [2.963, 5.107, 7.808], [7.161, 5.78, 10.599], [1.267, 5.589, 5.182], [3.912, 5.863, 5.225], [6.754, 8.545, 10.666], [10.09, 6.994, 2.922], [8.24, 0.116, 0.505], [6.39, 3.422, 3.136], [2.089, 7.093, 2.768], [10.583, 10.237, 2.061], [8.279, 1.06, 3.512], [2.058, 9.701, 10.039], [6.623, 5.423, 5.451]], "Zn": [[3.893, 10.188, 3.641], [7.275, 8.907, 7.219], [5.243, 4.49, 4.33], [2.761, 3.192, 3.215]]}}, "structure_relaxed_by_dft": {"cubic_cell_side_angstrom": 10.682, "positions_angstrom": {"Ga": [[3.224, 3.079, 0.248], [1.127, 0.919, 1.939], [6.451, 7.035, 9.343], [3.172, 9.824, 6.808], [8.763, 10.518, 2.211], [4.507, 4.33, 8.673], [0.197, 5.425, 3.648], [1.639, 5.317, 9.079], [0.63, 8.5, 9.729], [3.273, 9.745, 0.732], [6.976, 4.417, 6.94], [8.403, 9.267, 9.952], [2.597, 4.481, 6.003], [3.65, 6.862, 3.698], [0.281, 3.782, 1.026], [8.014, 4.03, 9.942]], "In": [[2.252, 1.02, 9.088], [8.04, 6.723, 4.38], [7.012, 10.148, 4.534], [8.813, 6.545, 1.184], [3.004, 6.322, 0.903], [1.127, 7.434, 6.002], [4.55, 1.813, 6.355], [5.051, 7.062, 6.483], [9.687, 1.255, 10.164], [10.296, 9.882, 7.009], [8.213, 2.992, 4.086], [9.416, 6.485, 7.754], [1.294, 1.149, 5.443], [5.87, 1.646, 1.664], [5.494, 10.091, 9.358], [10.352, 3.112, 7.493], [0.726, 8.65, 3.026], [7.904, 1.261, 7.135], [5.995, 8.436, 1.996], [5.916, 4.775, 1.42]], "O": [[9.733, 8.057, 0.08], [8.074, 7.788, 8.59], [8.437, 10.011, 6.163], [5.57, 3.284, 7.447], [3.126, 8.074, 6.43], [6.305, 0.955, 5.81], [0.333, 7.995, 7.883], [1.78, 4.334, 0.01], [0.199, 5.065, 8.019], [4.171, 8.107, 0.824], [4.294, 5.564, 2.523], [1.578, 2.975, 6.446], [2.407, 10.033, 2.353], [5.689, 5.773, 8.089], [1.207, 4.341, 2.553], [10.074, 1.292, 6.429], [8.572, 2.468, 8.886], [1.657, 6.898, 10.065], [4.698, 0.239, 0.333], [9.496, 4.685, 0.353], [4.15, 2.925, 1.826], [2.223, 1.468, 0.548], [4.124, 0.282, 7.944], [1.492, 1.75, 3.529], [8.174, 4.909, 8.254], [3.641, 2.682, 9.19], [10.029, 10.054, 9.179], [6.76, 3.104, 0.369], [9.578, 7.02, 5.772], [3.776, 3.289, 4.975], [1.583, 10.648, 7.304], [0.753, 9.296, 5.046], [10.335, 2.081, 1.315], [8.24, 3.173, 6.184], [6.628, 8.138, 5.493], [7.066, 6.509, 2.454], [5.439, 8.331, 8.223], [9.162, 4.755, 3.785], [0.56, 2.199, 9.149], [5.634, 10.656, 2.887], [7.358, 10.473, 8.609], [4.655, 8.363, 3.694], [3.377, 0.312, 5.321], [7.902, 9.017, 2.943], [4.337, 4.938, 10.498], [2.988, 5.106, 7.788], [7.146, 5.76, 10.576], [1.261, 5.559, 5.176], [3.905, 5.838, 5.226], [6.728, 8.525, 10.652], [10.053, 6.989, 2.914], [8.178, 0.132, 0.499], [6.4, 3.396, 3.125], [2.06, 7.07, 2.784], [10.55, 10.2, 2.014], [8.243, 1.038, 3.497], [2.054, 9.699, 10.011], [6.62, 5.418, 5.424]], "Zn": [[3.874, 10.175, 3.644], [7.244, 8.894, 7.201], [5.252, 4.468, 4.326], [2.779, 3.174, 3.209]]}}, "run_times": ["r²SCAN response to a field in our DFT code, 4 runs (98 atoms): 26 to 33 s each on one H100."]}